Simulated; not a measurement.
{"formula": "SiP2O7", "space_group": "P6_3/m", "property": "point defect", "of": {"defect": "interstitial H"}, "method": {"name": "HSE06 supercell at one k-point, with the atoms held where r²SCAN left them after a search in PBEsol, and corrected for its size", "program": "VASP 6.6.1, with our DFT code for the band gap and the permittivities, and pydefect 0.10.1 for the correction", "known_error": "Hydrogen's levels were 0.09 eV from measured ones on average in eight semiconductors, though in wide gaps it came out deep where a shallow state is also seen."}, "notes": ["Charges from +1 to −1 were calculated, in a supercell of 80 atoms whose images lie 9.4 Å apart. There, at one mean-value k-point, away from Γ, VASP relaxed eleven defect structures with PBEsol, and then, with r²SCAN, the best at each charge that the defect held. A relaxation stops, often at its first step in the second functional, once it is predicted to gain under 4 meV more in the first or 8 meV in the second, and that gain is counted. One that runs out of steps may have up to 50 meV left. The size correction (after Kumagai and Oba) uses a static permittivity of 5.6 to 6.1 by axis.", "Only its likeliest places were calculated, so a lower one may have been missed. Only the nearest neighbours are listed, so longer bonds may be left out.", "The remaining notes are on the crystal's structure and ground state.", "A real form can lie above another if it is made at high pressure or temperature. DFT can also misrank two forms, as r²SCAN puts rutile above anatase, and hcp Co above bcc.", "The gap in r²SCAN is typically 20 to 30% too narrow, by our tests."], "caution": "Some of these results are doubtful; see the notes after them.", "values": {"host_band_gap_eV": 8.19, "stable_charges": [1, -1], "transition_levels": [{"charges": "+1/-1", "above_valence_band_eV": 4.73, "below_conduction_band_eV": 3.45}]}, "structure": {"cell": {"a": 4.718, "c": 12.032}, "sites": [["Si", "2b", 0, 0, 0], ["P", "4f", "1/3", "2/3", 0.12], ["O", "2c", "1/3", "2/3", 0.25], ["O", "12i", 0.0637, 0.3298, 0.086]], "relaxed_in": "r²SCAN", "starting_structure": "a measured one from the Crystallography Open Database"}, "ground_state": {"method": "r²SCAN", "program": "our DFT code", "energy_above_hull_meV_per_atom": 6, "magnetic_order": "none"}, "notes_on_the_results": {"notes": ["VASP then ran HSE06 on three of the defect's structures and on the perfect cell, with the atoms held. Those are the states that were stable in r²SCAN or might become so, and the hybrid hasn't tested any other charge. The valence-band top is the perfect cell's highest level, moved by r²SCAN's step from its k-point to the true top, and the gap of 8.2 eV is HSE06's by our DFT code.", "As the Fermi level rises through the gap, the defect's charge goes from +1 to −1. (+1/−1) lies 4.73 eV above the valence-band top and 3.45 eV below the conduction-band bottom. It takes more than one electron at once (negative U), and there the charge 0 lies 0.41 eV higher.", "Counting from the valence-band top, the study from r²SCAN's energies, in the same gap, has (+1/−1) at 4.68 eV.", "At a charge of +1, it has 1 O at 0.98 Å. At a charge of −1, it has 1 P at 1.42 Å.", "HSE06 often makes so wide a gap too narrow, by a few tenths of an eV or, in the widest, by over 2 eV, so levels may lie further from one edge or both than is given, and one just inside the true gap may be missed.", "The remaining notes are on the crystal's structure and ground state.", "The crystal's relaxation began in space group P6_3 with 20 atoms in the primitive cell, and ended within 0.03 Å of the higher symmetry of space group P6_3/m.", "The crystal lies 6 meV per atom above another structure of this formula, a measured one (COD 8103663) in space group P2_1/c."]}, "run_times": {"this_property": ["Our DFT code, r²SCAN single point (20 atoms, 50 k-points): 8 s on 4 vCPUs (AMD EPYC).", "Our DFT code, HSE06 single point with band energies (20 atoms, 32 k-points, bands at 1 k-point): 27 s on 16 vCPUs (AMD EPYC).", "Our DFT code, r²SCAN single point with band energies (20 atoms, 108 k-points, bands at 4 k-points): 10 s on 4 vCPUs (AMD EPYC).", "Our DFT code, r²SCAN DFPT Γ-point phonons, permittivity and Born charges with their ground state (20 atoms, 50 k-points, further k-points of its own for the field's response): 24 s on 16 vCPUs (AMD EPYC).", "pydefect, finite-size charge corrections, 13 runs: 2 to 4 s each on 4 vCPUs, summing to 35 s.", "Its runs, timed or not, include those on the perfect crystal, and the semilocal search for the defect's structures."]}}